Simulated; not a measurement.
{"formula": "La6PtO12", "space_group": "R-3", "property": "relaxed structure and formation energy", "method": {"name": "r²SCAN", "program": "our DFT code", "known_error": "On oxides and halides in our tests, it missed measured formation enthalpies by 0.07 eV per atom and volumes by 1% on average. Its competing phases and elements may have used any of our builds. Put on one zero, their energies agreed within 0.13 meV per atom in nine of ten, but about one magnetic run in fifty ended in another state."}, "notes": ["A learned potential took the relaxation's first steps, and DFT finished it. No distortion of lower symmetry was looked for, except any that an order of spins or orbitals brings, so the crystal may be unstable against one.", "The values with spin–orbit coupling rest on a further run, with no atom moved and the spins started along c. All the others leave it out. In our tests on six compounds, our DFT code and VASP differed by 0.01 eV per atom on average in the coupling's effect on the formation energy.", "The hull is built from a list of measured and predicted phases of these elements, in the same method. Most of those were relaxed by a learned potential and then loosely by DFT, which in a few left the potential's cell as it was.", "In our tests the cohesive energies of 22 transition metals missed by 0.4 eV per atom on average, and a compound carries its elements' errors in proportion.", "A label such as O1 counts that element's sites, in the structure's order.", "The formation energy is relative to double hcp La, fcc Pt and O₂ molecules.", "Our list of phases has no other structure of this formula, so none was compared.", "Its two gaps alone don't show whether spin–orbit coupling has inverted the bands.", "The magnetic orders were compared without spin–orbit coupling, which is strong on Pt, and can change which is lowest.", "r²SCAN can choose the wrong magnetic order, or give one to a crystal that really has none."], "caution": "Some of these results are doubtful; see the notes after them.", "structure": {"cell": {"a": 10.319, "c": 9.938}, "sites": [["La", "18f", 0.0478, 0.2557, 0.6488], ["Pt", "3a", 0, 0, 0], ["O", "18f", 0.0377, 0.2279, 0.405], ["O", "18f", 0.0432, 0.1802, 0.894]], "relaxed_in": "r²SCAN", "before_relaxation": {"source": "a calculated one from the Alexandria database", "space_group": "R-3", "cell": {"a": 10.358, "c": 9.971}, "sites": [["La", "18f", 0.0473, 0.2554, 0.6486], ["Pt", "3a", 0, 0, 0], ["O", "18f", 0.0372, 0.2274, 0.4047], ["O", "18f", 0.0422, 0.1825, 0.8933]]}}, "values": {"formation_energy_eV_per_atom": -3.023, "energy_above_hull_meV_per_atom": 51, "cohesive_energy_eV_per_atom": 6.36, "band_gap_eV": 0.15, "gap_is_direct": true, "least_direct_gap_eV": 0.15, "density_g_per_cm3": 6.63, "volume_Å3_per_atom": 16.08, "magnetic_order": "ferromagnetic", "kind_of_order_is_decided_in_this_method": true, "net_moment_μB_per_formula_unit": 2.0, "formation_energy_with_spin_orbit_eV_per_atom": -3.035, "band_gap_with_spin_orbit_eV": 0.2, "dimensions_of_bonding": 3, "is_polar": false, "nearest_neighbours_Å": {"Pt–O": 1.98, "La–O": 2.33}, "neighbours": {"La": "7 O at 2.33 to 2.74 Å", "Pt": "6 O at 1.98 Å [PtO₆ octahedron, angles 86 to 94°]", "O1": "4 La at 2.33 to 2.44 Å", "O2": "1 Pt at 1.98 Å and 3 La (1 at 2.55, 1 at 2.62 and 1 at 2.74 Å)"}, "shortest_distances_of_other_pairs_Å": {"La–Pt": 3.77, "La–La": 3.78}, "lowest_mixture_of_other_formulas": [{"formula": "La5Pt2O12", "space_group": "C2/m", "share_of_atoms": 0.5, "formation_energy_eV_per_atom": -2.721, "structure_is_from": "Alexandria"}, {"formula": "La2O3", "space_group": "P-3m1", "share_of_atoms": 0.263, "formation_energy_eV_per_atom": -3.683, "structure_is_from": "the Materials Project"}, {"formula": "La2O2(O2)", "space_group": "C2/m", "share_of_atoms": 0.237, "formation_energy_eV_per_atom": -3.141, "structure_is_by_analogy": true}], "energy_above_that_mixture_meV_per_atom": 51}, "notes_on_the_results": {"notes": ["Through its 7 O, La shares edges with 8 La and 1 Pt, and corners with 2 La and 1 Pt. Through its 6 O, Pt shares edges with 6 La, and corners with 6 La.", "The relaxed crystal is itself among the listed phases, one from Alexandria.", "A distortion to a lower symmetry strains the crystal by up to 0.5% and shifts atoms by up to 0.06 Å, which is averaged out in the structure that is given. Before that averaging, Pt has 6 O (2 at 1.93 and 4 at 2.01 Å).", "The band gap is direct, at the zone-boundary point k = (0.5, 0.5, 0). Both edges of the gap belong to the minority spin. The valence bands are as high at a point near k = (0.87, −0.46, 0.25), to within 0.01 eV. Here k is in the reciprocal axes of the conventional cell.", "Without a U, the gap in r²SCAN of a compound with moments on an open d shell can be several times too narrow.", "By the formula's charges, its Pt has four 5d electrons, and in an octahedron spin–orbit coupling usually leaves such an ion with no moment (J = 0). So the real crystal may well have no moments on Pt, and no order of them. In our tests K₂OsBr₆ and Ba₂YIrO₆ kept their moments even with the coupling, though both are really non-magnetic (Warzanowski et al., doi:10.1103/PhysRevB.108.125120, 2023; and Hammerath et al., arXiv:1707.06027, 2017)."]}, "run_times": {"relaxation_and_ground_state": ["The learned potential PET-MAD, first guess at the structure, which DFT may not use (19 atoms): 14 s on 4 vCPUs (AMD EPYC).", "Our DFT code, r²SCAN single point, 2 runs (19 atoms): 15 s (100 k-points, light settings) and 19 s (54 k-points, spin-polarised) on 4 vCPUs (AMD EPYC).", "Our DFT code, r²SCAN single point, 21 runs (spin-polarised): from 9 s (19 atoms, 100 k-points, light settings) to 5.1 min (38 atoms, 216 k-points) on 16 vCPUs (AMD EPYC), summing to 13 min.", "Our DFT code, r²SCAN relaxation, 3 runs (19 atoms, spin-polarised): from 35 s (144 k-points, 2 steps) to 77 s (144 k-points, 8 steps) on 16 vCPUs (AMD EPYC), summing to 2.5 min.", "Our DFT code, r²SCAN single point with band energies, 3 runs (19 atoms, spin-polarised): from 18 s (48 k-points, bands at 20 k-points) to 60 s (144 k-points, bands at 247 k-points) on 16 vCPUs (AMD EPYC), summing to 1.9 min.", "Our DFT code, r²SCAN+SOC single point with band energies, 2 runs (19 atoms, 48 k-points): 3.0 min (bands at 20 k-points) and 16 min (with a search for the band edges over many further k-points) on 16 vCPUs (AMD EPYC).", "Together these used 9.8 vCPU-hours."]}}